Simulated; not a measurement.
{"formula": "BaAs2O6", "space_group": "C2/c", "property": "surface energy and band edges", "of": {"face": "(0 1 0)", "termination": "2 O, with As at 0.79 Å beneath it as cut"}, "method": {"name": "r²SCAN on a slab, with HSE06 for the band edges that are marked so", "program": "dft", "known_error": "In our tests on ten faces, ionisation energies were on average 0.4 eV off in HSE06 and 0.8 in r²SCAN, and up to 1.1 and 1.7 too low (MgO), and seven faces' affinities 0.3 and 0.4 eV off on average, and up to 0.9 and 1.2; the surface energy is untested."}, "notes": ["The cut breaks 13.9 Ba–O (2.70 Å) bonds per nm², for the two new faces together.", "The slab is bare and stoichiometric. A learned potential (PET-OMat) chose its cut and starting positions, from which r²SCAN relaxed it, with its middle held. A reconstruction may have been missed.", "The remaining notes are on the crystal's structure and ground state.", "A real form can lie above another if it is made at high pressure or temperature. DFT can also misrank two forms, as r²SCAN puts rutile above anatase, and hcp Co above bcc.", "The gap in r²SCAN is typically 20 to 30% too narrow, by our tests."], "values": {"surface_energy_J_per_m2": 0.63, "ionisation_energy_eV": 8.3, "electron_affinity_eV": 4.45, "ionisation_energy_hse06_eV": 9.12, "electron_affinity_hse06_eV": 4.12, "gap_at_face_eV": 3.85, "tensile_surface_stress_averaged_over_directions_N_per_m": 1.6, "outer_atoms_move_out_from_slab_middle_A": {"O": -0.06}}, "structure": {"cell": {"a": 7.358, "b": 17.848, "c": 4.991, "beta": 128.47}, "sites": [["Ba", "4e", 0, 0.1442, 0.25], ["As", "4e", 0, 0.5344, 0.25], ["As", "4e", 0, 0.6878, 0.25], ["O", "8f", 0.1443, 0.2678, 0.6459], ["O", "8f", 0.1776, 0.4695, 0.6059], ["O", "8f", 0.1834, 0.3844, 0.0374]], "relaxed_in": "r²SCAN", "starting_structure": "a calculated one from the Materials Project", "slab": {"atoms": 54, "thickness_A": 26.8, "surface_cell": {"a": 4.99, "b": 5.78, "gamma": 94.1}}}, "ground_state": {"method": "r²SCAN", "program": "dft", "energy_above_hull_meV_per_atom": 10, "magnetic_order": "none"}, "notes_on_the_results": {"notes": ["The remaining notes are on the crystal's structure and ground state.", "The crystal lies 10 meV per atom above another structure of this formula, one built by analogy with a form of SrAs₂O₆, in space group P6_3/mcm."]}, "run_times": {"this_property": ["The learned potential PET-OMat, first guess at the structure, which DFT may not use (18 atoms): 6 s on 4 vCPUs (AMD EPYC).", "The learned potential PET-OMat, screening and relaxations of candidate slabs, 4 runs: from 85 s (at most 128 atoms, 1 face) to 12 min (at most 128 atoms, 14 faces) on 16 vCPUs, summing to 21 min.", "r²SCAN relaxation in a fixed cell, 6 runs (cell with vacuum): from 17 s (36 atoms, 12 k-points, 6 steps) to 62 s (90 atoms, 6 k-points, 7 steps) on 16 vCPUs (AMD EPYC), summing to 3.2 min.", "r²SCAN single point, 7 runs (cell with vacuum): from 14 s (36 atoms, 20 k-points) to 41 s (90 atoms, 9 k-points) on 16 vCPUs (AMD EPYC), summing to 3.0 min.", "r²SCAN single point, 5 runs: from 18 s (18 atoms, 60 k-points) to 30 s (36 atoms, 6 k-points, cell with vacuum) on 4 vCPUs (AMD EPYC), summing to 2.0 min.", "r²SCAN single point with band energies, 3 runs (cell with vacuum): from 45 s (54 atoms, 15 k-points, bands at 22 k-points) to 80 s (54 atoms, 20 k-points, bands at 38 k-points) on 16 vCPUs (AMD EPYC), summing to 3.3 min.", "r²SCAN single point with band energies, 2 runs (18 atoms, bands at 1 k-point): 13 s (24 k-points) and 13 s (45 k-points) on 4 vCPUs (AMD EPYC).", "HSE06 single point (18 atoms, 24 k-points): 12 s on 16 vCPUs (AMD EPYC).", "HSE06 single point, 3 runs (cell with vacuum): from 5.6 min (36 atoms, 9 k-points) to 30 min (54 atoms, 4 k-points) on 16 vCPUs (AMD EPYC), summing to 43 min.", "Together these used 20 vCPU-hours.", "These runs were for 3 cuts of its faces together."]}}